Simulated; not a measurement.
{"film": "amorphous ZrSiO₄", "guest": "Na", "charge": "+1", "method": "Plane-wave PAW DFT in our DFT code, at Γ, in fixed periodic cells with one added atom of the guest. Many starts were proposed by a learned potential, and r²SCAN found every structure here, with a cutoff of 330 eV, coarse grids and a held total spin. Energies are single points at those structures, with a free spin and the program's search for lower electronic states, in r²SCAN, r²SCAN+rVV10 and PBEsol at 570 eV, and in HSE06 and DD-PBE0 at 510 eV. (The cutoffs are smooth, and the program's warnings quote their upper ends, 10% higher.) Another method may prefer another site, spin or path than r²SCAN's. DD-PBE0 is PBE0 with 1/ε∞ of exact exchange, here 0.3. A full shell with a wide gap was tested for a magnetic state only in r²SCAN. There is no spin–orbit coupling, and no thermal or zero-point term. A cell's highest filled and lowest empty Kohn–Sham levels are given where they lie at the guest, shifted for its images, which can put them outside the gap.", "cells": "The film is modelled by 6 periodic cells, with no surface, which were chosen from 8 for a low energy, a wide gap and few dangling bonds. First the learned potential PET-MAD-S 1.6 quenched them from the melt at a median rate of about 70 K/ps, with springs to keep hot anions from pairing. r²SCAN, in an earlier build of our DFT code, then aged each by keeping whichever of over 100 local disturbances lowered it, and r²SCAN+rVV10 relaxed it to zero stress. This record uses 2 of them.", "check_against_measurements": "This film and charge haven't been checked. In the method's main check, which it missed, singly charged ions' barriers in SiO₂ and As₂Se₃ were about a quarter too low. Six looser comparisons were from 56% too low to 31% too high, and four disputed or doubtful measurements were missed by factors of 2 to 9.", "known_errors": "Cells' barriers scatter by a median 21% of their mean. A missed chain leaves a barrier too high, and a missed site too low. Searched twice as hard from another seed, 11 barriers under 2.8 eV moved by a mean of 7% (37% at worst). Higher ones are usually too high: 11 moved by a mean of 12% (39% at worst), mostly downwards. The RPA, at r²SCAN's structures, differed from 113 full shells' barriers by a mean of 4%, and VASP's r²SCAN from 14 barriers by 1%. In cells four times as large, 9 barriers at charge +1 moved by a mean of 1.4%, and 3 other saddles weren't found again. Real films have rarer and deeper traps, and other defects, than a few small cells do.", "film_alone": {"atoms_in_a_cell": {"O": 72, "Si": 18, "Zr": 18}, "density_g_per_cm3": 3.84, "r²SCAN_permittivity_at_Γ_as_a_median_of_three_cells": {"static": 10.43, "optical": 3.29}, "gap_at_Γ_eV": {"r²SCAN": 4.34, "r²SCAN+rVV10": 4.32, "PBEsol": 3.81, "HSE06": 5.51, "DD-PBE0": 6.78}}, "definitions": "A cell's barrier is the highest top on the lowest chain of hops found that takes the guest from its lowest site to a site at least 10 Å away, and counts from the lowest site. The search, in r²SCAN, pulled the guest from the low sites in many directions, ran elastic bands between some of them, converged the saddles that mattered, and relaxed to both sides of each. The other methods were run only at the first site and r²SCAN's one or two highest tops, so they can miss their own highest. It's that atom's own barrier, with no field and no other defect. The charge is the whole cell's, and the barrier has no correction for its images. The film's strain energy is that of its atoms as they stand, with the guest taken away, over the untouched film. Its lasting change compares the last site with the first, each emptied and relaxed. Two of the film's atoms count as bonded up to 0.33 Å over their covalent radii's sum, unless both are Si, Ge, B or P and they share two or more N, O or C neighbours. A bond is listed as broken or made only if their distance also changes by over 0.5 Å, and a metal's contacts with metals, Si or Ge aren't listed.", "this_charge's_mean_energy_over_the_stablest_at_mid-gap_eV": {"r²SCAN": 0.0, "HSE06": 0.0}, "mean_barrier_eV": {"r²SCAN": 1.65, "r²SCAN+rVV10": 1.65, "PBEsol": 1.55, "HSE06": 1.62, "DD-PBE0": 1.59}, "methods_spread_percent_of_r²SCAN's": 6, "methods_agree_on_the_cells'_order": true, "rates": {"about": "log₁₀ of the rate a second of such a move, from each method's mean barrier, with an assumed prefactor of 10¹³ a second, no field, and the film and the charge unchanged. An error of 0.2 eV is 1.5 powers of ten at 400 °C.", "100 °C": {"r²SCAN": -9.3, "r²SCAN+rVV10": -9.3, "PBEsol": -7.9, "HSE06": -8.9, "DD-PBE0": -8.5, "r²SCAN's_slowest_and_fastest_cells": [-10.2, -8.2]}, "400 °C": {"r²SCAN": 0.6, "r²SCAN+rVV10": 0.6, "PBEsol": 1.4, "HSE06": 0.9, "DD-PBE0": 1.1, "r²SCAN's_slowest_and_fastest_cells": [0.1, 1.2]}}, "by_cell": {"cell 1": {"search": "162 pulls and 10 bands met 28 sites and 8 converged saddles, in 4,719 force calls, of which the last 3,742 gained little or nothing.", "barrier_eV": {"r²SCAN": 1.57, "r²SCAN+rVV10": 1.58, "PBEsol": 1.5, "HSE06": 1.54, "DD-PBE0": 1.51, "RPA on r²SCAN's orbitals, at Γ only, with a screening cutoff of 400 eV": 1.56}, "r²SCAN": {"lowest_site": {"film's_bonds_changed": {"broken": {"Zr–O": 1}, "made": {"Zr–O": 3}}, "neighbours_Å": "O 2.28, O 2.37, O 2.58, O 2.63, O 2.83", "guest's_Bader_charge_e": 0.91, "cell's_moment_μB": 0, "film's_strain_energy_eV": 0.41, "atoms_within_3.6_Å_of_the_guest_xyz": "O 0.40 -0.60 2.17; O -1.20 0.58 -1.96; O -1.65 -1.98 -0.08; O 2.34 0.46 -1.12; O 0.38 2.80 -0.19; O -0.48 2.00 2.19; O 2.53 1.17 1.38; O -3.10 0.25 -0.31; Si -0.06 0.84 -3.09; O 0.89 -0.50 -3.12; Si -2.72 1.13 -1.64; Si 0.63 -2.17 2.52; Zr 1.37 1.09 2.95; Si -0.52 3.24 1.06; Si -3.11 -1.44 -0.49; Si 3.36 0.93 0.03; O 0.81 2.12 -2.77"}, "highest_top": {"distance_from_the_lowest_site_Å": 8.1, "film's_bonds_changed_since_then": {"broken": {"Zr–O": 1}}, "neighbours_Å": "O 2.13, O 2.16, O 2.26, O 2.36, O 2.41, Si 2.60", "guest's_Bader_charge_e": 0.87, "cell's_moment_μB": 0, "film's_strain_energy_eV": 0.82, "atoms_within_3.6_Å_of_the_guest_xyz": "O -0.88 -0.36 -1.91; O 0.04 -0.76 2.02; O 1.92 -1.00 -0.64; O -0.15 2.16 -0.94; O -0.72 1.69 1.56; Si -1.37 2.20 0.17; Si -1.80 -1.63 -1.59; Zr 1.96 -1.88 1.14; O -2.58 1.43 -0.56; O -2.69 -1.38 -0.26; Zr 1.04 0.93 2.79; O -0.81 -2.86 -1.06; Zr 0.01 1.19 -2.93; O 2.10 1.88 1.46"}, "hops": [{"top_eV": 0.67, "neighbours_at_the_top_Å": "O 2.37, O 2.38, O 2.41, O 2.60, O 2.86, O 2.86, O 2.88", "next_site_eV": 0.09, "neighbours_there_Å": "O 2.36, O 2.36, O 2.53, O 2.53, O 2.73, O 2.75", "guest_moves_Å": 5.0, "film's_largest_move_Å": 0.2}, {"top_eV": 1.57, "neighbours_at_the_top_Å": "O 2.13, O 2.16, O 2.26, O 2.36, O 2.41, Si 2.60", "next_site_eV": 0.07, "neighbours_there_Å": "O 2.39, O 2.42, O 2.47, O 2.50, O 2.56, O 2.68, O 2.74", "guest_moves_Å": 6.4, "film's_largest_move_Å": 0.7}], "film's_bonds_changed_at_the_end": {"broken": {"Zr–O": 1}}, "lasting_change_in_the_film_eV": 0.0}}, "cell 2": {"search": "189 pulls and 16 bands met 34 sites and 8 converged saddles, in 4,509 force calls, of which the last 3,617 gained little or nothing.", "barrier_eV": {"r²SCAN": 1.72, "r²SCAN+rVV10": 1.71, "PBEsol": 1.59, "HSE06": 1.7, "DD-PBE0": 1.68}, "r²SCAN": {"lowest_site": {"film's_bonds_changed": "none", "neighbours_Å": "O 2.23, O 2.25, O 2.40", "guest's_Bader_charge_e": 0.91, "cell's_moment_μB": 0, "film's_strain_energy_eV": 0.37, "atoms_within_3.6_Å_of_the_guest_xyz": "O 0.16 1.83 1.28; O -0.58 0.01 -2.17; O -1.67 -0.24 1.72; O 1.81 1.11 -2.05; Si 0.49 1.01 -2.91; Zr -1.40 1.62 2.56; O 3.02 1.57 0.70; O 0.51 0.49 3.50"}, "highest_top": {"distance_from_the_lowest_site_Å": 4.1, "film's_bonds_changed_since_then": "none", "neighbours_Å": "O 2.08, O 2.11, O 2.37, O 2.48", "guest's_Bader_charge_e": 0.89, "cell's_moment_μB": 0, "film's_strain_energy_eV": 0.97, "atoms_within_3.6_Å_of_the_guest_xyz": "O 1.60 1.00 -0.85; O -1.51 -0.92 1.14; O -0.78 -1.85 -1.25; O 0.19 2.26 1.00; Si 1.00 2.44 -0.44; Si -1.58 -2.21 0.15; O 1.41 -0.70 2.48; Si 2.11 0.10 -2.12; O -0.37 2.71 -1.27; O 0.80 -0.23 -3.03; O 2.61 -1.25 -1.38; Zr -0.23 -1.80 2.82; O -0.63 -3.21 0.99"}, "hops": [{"top_eV": 1.72, "neighbours_at_the_top_Å": "O 2.08, O 2.11, O 2.37, O 2.48", "next_site_eV": 0.92, "neighbours_there_Å": "O 2.21, O 2.22, O 2.23, O 2.35, O 2.58, O 2.82", "guest_moves_Å": 6.0, "film's_largest_move_Å": 0.3, "lesser_sites_passed": 1}, {"top_eV": 1.65, "neighbours_at_the_top_Å": "O 2.13, O 2.14, O 2.27, O 2.56, O 2.92", "next_site_eV": 0.02, "neighbours_there_Å": "O 2.38, O 2.46, O 2.58, O 2.61, O 2.64, O 2.73, O 2.77", "guest_moves_Å": 7.2, "film's_largest_move_Å": 0.2, "lesser_sites_passed": 1}], "film's_bonds_changed_at_the_end": "none", "lasting_change_in_the_film_eV": 0.0}}}, "run_times": ["further relaxations at one charge, in r²SCAN at the searches' cutoff, in our DFT code, 2 runs (109 atoms): 916 to 966 s each on 8 vCPUs (AMD EPYC).", "a stretch of the search for hops, in r²SCAN at the searches' cutoff, in our DFT code, 2 runs (109 atoms): 4,532 to 7,227 s each on 16 vCPUs (AMD EPYC, Intel Xeon).", "bands that could complete a lower chain, in r²SCAN at the searches' cutoff, in our DFT code, 2 runs (109 atoms): 17 to 23 s each on one H100.", "single points in r²SCAN, with the search for lower states, in our DFT code, 4 runs (108 to 109 atoms): 241 to 1,038 s each on 8 vCPUs (AMD EPYC, Intel Xeon).", "single points in r²SCAN, then r²SCAN+rVV10, then PBEsol, with the search for lower states, in our DFT code, 5 runs (109 atoms): 97 to 406 s each on 8 vCPUs (AMD EPYC, Intel Xeon).", "single points in HSE06, then DD-PBE0, with the search for lower states, in our DFT code, 5 runs (109 atoms): 205 to 417 s each on 16 vCPUs (Intel Xeon).", "relaxations of the film with the guest taken out, in r²SCAN at the searches' cutoff, in our DFT code, 2 runs (108 atoms): 196 to 279 s each on 4 vCPUs (Intel Xeon).", "single point with r²SCAN, then the RPA, in our DFT code, 2 runs (109 atoms): 40 to 45 s each on one H100."]}